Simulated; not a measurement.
{"formula": "SnBi", "space_group": "P4/nmm", "property": "optical response and colour of a metal", "method": {"name": "r²SCAN+rVV10", "program": "dft", "known_error": "In our tests on 21 metals, its reflectance near 633 nm missed the measured one by 4 percentage points in the median, but by 19 to 28 in copper, TiN and AuAl₂, and in an earlier test by 38 in VN."}, "notes": ["The spectrum is that of independent particles, without local fields or spin–orbit coupling. The free electrons' damping isn't calculated, but taken as 0.1 eV. The transitions between bands are smeared by 0.1 eV, and their lifetimes, which would smooth peaks and dips, are left out.", "A reflectance is a flat surface's at normal incidence, and the colour is that of its mirror reflection in daylight. They and ε are means over polarisations. The film is free-standing and has that mean ε, and the sunlight is AM1.5G. The sphere is far smaller than the wavelength, and a value for a range is a mean over photon energy. The dip is the lowest clear local minimum from 390 to 750 nm, and its place is only rough.", "Local fields would change ε most for light polarised perpendicular to its layers.", "The lowest plasmon is taken as the first energy at which ε₁ rises through zero with an ε₂ under 2, or under 5 if that zero is sharp. The strongest peak of energy loss can lie far higher. Over 8 eV ε₁ often grazes zero, so the plasmon can be many eV wide, and another zero could have counted. Its energy hasn't been tested against measurement."], "caution": "The crystal's structure or ground state is in some doubt; see the notes after the results.", "structure": {"origin_choice": 2, "cell": {"a": 5.242, "c": 4.518}, "sites": [["Sn", "2a", 0.75, 0.25, 0], ["Bi", "2c", 0.25, 0.25, 0.3681]], "relaxed_in": "r²SCAN+rVV10", "starting_structure": "a calculated one from the Alexandria database"}, "values": {"unscreened_plasma_energy_of_free_electrons_eV": 5.89, "least_unscreened_plasma_energy_over_polarisations_eV": 3.92, "polarisation_of_plasmon_and_onset": "across c", "lowest_plasmon_eV": 13.28, "interband_onset_eV": null, "reflectance_percent": {"450 nm": 67, "550 nm": 62, "633 nm": 65, "650 nm": 66}, "permittivity_at_633_nm": {"ε1": -9.3, "ε2": 31}, "dip_in_reflectance": {"wavelength_nm": 540, "reflectance_percent": 62}, "interband_ε2": {"0.5 eV": 30, "0.75 eV": 27, "1 eV": 26, "1.25 eV": 29, "1.5 eV": 37, "2 eV": 29, "3 eV": 21, "5 eV": 3.9}, "plasmonic_quality_−ε1/ε2_at_633_nm": 0.3, "colour_CIELAB": {"L*": 83, "a*": 2, "b*": -3, "C*": 4}, "sunlight_absorbed_by_an_opaque_piece_percent": 36, "daylight_through_a_10_nm_film_percent": 15, "width_of_hyperbolic_range_eV": 0.0, "absorption_of_a_small_sphere_in_water_um2_per_um3": {"400 to 700 nm": 8.5, "700 to 1350 nm": 3.4}, "mean_interband_ε2_from_800_to_2500_nm": 29}, "ground_state": {"method": "r²SCAN+rVV10", "program": "dft", "energy_above_hull_meV_per_atom": 86, "magnetic_order": "none"}, "notes_on_the_results": {"notes": ["The free electrons' plasma energy is 5.89 eV (6.7 across c and 3.9 along c). The plasmon is given for light polarised across c, where the crystal conducts best. That polarisation's ε₁ first rises through zero at 1.19 eV, but with an ε₂ of 35 that is too damped to count as a plasmon. The lowest zero that is sharp, or has little loss, is the plasmon at 13.28 eV.", "Up to 8 eV, the mean ε₂ of the transitions between bands has local peaks of 30 at 0.5 eV and 45 at 1.7 eV. For light polarised across c, the ε₂ of the transitions between bands is already over 1 at 0.3 eV, the lowest energy that is looked at, so no onset is given. A clear window, in which it stays under 1 just above the plasmon, is looked for only where the plasmon lies under 5 eV.", "At 633 nm, by axis, ε is −18 + 36i across c and 7.3 + 21i along c. Depending on the polarisation, it reflects 72% across c and 50% along c, a contrast of 22 points.", "The absorption of a small sphere of it in water has no strong, clear peak between 0.5 and 5 eV, but rises to 64 μm² per μm³ by 5 eV. The sphere's plasmon needs ε₁ near −3.5 and a small ε₂.", "From 1.69 eV to 2.62 eV, ε₁ is negative for one polarisation and positive for another, and that is the widest of several such stretches. But to count as hyperbolic it has to be larger in size than ε₂ in both, and no such range is 0.05 eV wide. Within that stretch it comes nearest at 2.05 eV, where ε is −16 + 31i across c and 10 + 20i along c.", "The remaining notes are on the crystal's structure and ground state.", "Another structure of this formula, one built by analogy in space group Fm-3m, lies 18 meV per atom below the crystal."]}, "run_times": {"this_property": ["r²SCAN+rVV10 single point with independent-particle optics (4 atoms, 490 k-points, 245-point k-mesh for the optics, 64 bands, k·p interpolation between the k-points): 55 s on 4 vCPUs (Intel Xeon)."]}}